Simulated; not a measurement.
{"material": "amorphous SiO₂/largely crystalline HfO₂ with an oxide layer of 75% Sc and 25% Mg", "family": "dipole layers between amorphous silica and largely crystalline hafnia", "design": {"dopant": "Mg", "codopant": "Sc", "share": 75}, "added_cations_1e14_per_cm2": {"Mg": 1.81, "Sc": 5.44}, "method": "Learned potentials made this structure. NEP89 quenched the two films, and PET-MAD relaxed them, and then, with every mass set to 25 u, melted the middle of the stack at 5000 K, held it at 3200 K for 4.5 ps, cooled it to 1400 K in 9 ps and then to 100 K, and relaxed it. r²SCAN at 500 eV (PAW, Γ point, dipole correction) then relaxed it for up to 12 steps, towards 0.12 eV/Å. Atoms tagged 0 stayed where the potentials put them, and those tagged 2 moved as one body. The undoped stacks' and crystalline oxides' values were calculated beforehand in the DFT code, with the same PAW files. A threshold shift is the vacuum step of a blank, which is the same stack with a layer of HfO₂, less this stack's.", "check_against_measurements": "This method missed its check: for six elements, differences between mean shifts were 0.32 V off, where 0.25 was allowed and predicting no change gives 0.44. That supports a large change's direction, and not its size. The other quantities are unchecked. Measured with Sc alone, in other stacks: −0.05 V for a whole film of its oxide, with fixed charge taken out (Adachi et al., ECS Transactions 11(4), 157, 2007).", "limits": "There is no silicon channel, gate metal or fixed charge, and the layer was put at the interface by hand. The potentials have no explicit long-range electrostatics. PET-MAD's energies favour large dipoles more than r²SCAN's do, so it probably exaggerates differences between layers. The slab's free faces can set its gap. The melt's height is fixed by an assumed volume for each oxide, which the added thickness mostly repeats.", "note": "This is one small glass. Its step scatters from glass to glass by 0.6 to 1.2 V, depending on the layer, so only the mean of many is a prediction. A state's shares are as the DFT code divides it among the atoms, and another division would give other shares.", "zero_of_the_shifts": "The blank only adds HfO₂ to HfO₂, which should shift nothing, yet its vacuum step lies 0.26 ± 0.05 V from that of the stack with no layer, for an unknown cause. So the zero of these shifts is unsure by about that much, and those from the blank were mostly more negative than the measured ones. This layer's mean shift is negative from the blank and positive from the stack with no layer, so the calculation doesn't show which way it moves a threshold.", "threshold_shift_of_all_cells_V": {"mean": -0.183, "standard_error": 0.07, "cells": 128, "mean_from_the_stack_with_no_layer": 0.082}, "r2SCAN": {"vacuum_step_hafnia_less_silica_eV": -0.825, "slab_gap_eV": 3.879, "highest_filled_state_shares": {"O": 0.96, "Si": 0.0, "Hf": 0.04, "Sc": 0.0, "Mg": 0.0}, "lowest_empty_state_shares": {"O": 0.4, "Si": 0.01, "Hf": 0.25, "Sc": 0.34, "Mg": 0.0}, "threshold_shift_V": -0.877, "largest_force_left_eV_per_angstrom": 0.072, "dopants": {"Mg": {"effective_coordination_number": 4.48, "oxygen_bond_angstrom": 2.029, "share_of_its_oxygens_on_Si": 0.6, "share_of_its_oxygens_on_Hf": 0.5}, "Sc": {"effective_coordination_number": 4.9, "oxygen_bond_angstrom": 2.08, "share_of_its_oxygens_on_Si": 0.48, "share_of_its_oxygens_on_Hf": 0.72}}, "Si_O_Si_bridges": 39, "oxygens_on_one_Si": 18, "O_O_bonds": 0}, "structure_from_the_learned_potentials": {"cell_angstrom": [10.5, 10.5, 29.0], "elements": "O O O O O Si Si Si Si O Si Si O O O O O O O O Si Si O O Si Si O O O O Si O O Si Si O O Si O O Si Si Si Si O Si O O O O O O Si Si O O O Si O O O O O Si O O O O O Si O O Hf O Hf Hf Hf Hf O O O O O O O O O O O Hf O O O O O O O O O O O O O O Hf Hf Hf O O O O O Hf Hf Hf O O O O O Hf Hf Hf Hf Hf Hf O Hf O Hf Hf O O O O O Hf Hf O O Hf O O O O O Sc O O Sc Sc O O Sc O O Mg Mg O Sc Sc O O", "tags": "0110100111100100111001010110001111000011111110111000011100000000001110012211112111212112212221211212122112122121212112121221222211221111212221121111111111111111111", "positions_angstrom": [[1.5, 6.109, 8.809], [8.258, 1.746, 12.401], [9.719, 8.67, 14.308], [9.453, 1.032, 5.482], [0.944, 5.517, 17.584], [4.208, 8.184, 6.487], [9.647, 2.476, 6.277], [9.852, 5.953, 17.586], [9.246, 6.143, 11.607], [2.633, 7.859, 12.332], [8.359, 4.31, 9.531], [3.072, 6.487, 8.675], [7.533, 4.379, 8.178], [9.642, 6.668, 16.136], [8.498, 3.562, 5.863], [2.8, 2.696, 7.801], [2.114, 1.536, 10.039], [1.43, 3.235, 12.069], [5.172, 7.03, 12.199], [9.347, 2.106, 7.84], [7.524, 4.675, 6.592], [0.582, 4.019, 13.248], [7.769, 8.031, 7.921], [6.878, 6.022, 14.603], [6.704, 9.218, 7.95], [10.46, 6.322, 8.986], [10.151, 5.091, 12.46], [3.265, 4.152, 5.717], [8.193, 6.123, 6.207], [9.105, 8.671, 5.681], [2.258, 1.897, 11.605], [8.998, 0.775, 14.625], [9.014, 0.577, 10.026], [8.886, 9.764, 15.141], [9.963, 10.041, 5.993], [0.976, 9.902, 5.474], [5.645, 8.907, 6.765], [2.952, 1.328, 8.666], [6.437, 0.855, 10.749], [1.71, 0.649, 12.538], [5.96, 10.031, 14.833], [3.661, 6.727, 11.727], [7.912, 1.469, 10.86], [7.831, 1.737, 13.956], [3.762, 2.247, 12.048], [2.338, 2.895, 6.244], [6.43, 0.858, 14.069], [3.643, 6.786, 10.123], [9.829, 4.816, 9.059], [3.351, 7.867, 7.84], [0.69, 3.065, 6.112], [9.98, 10.101, 7.615], [4.397, 5.188, 6.355], [5.243, 10.458, 10.115], [5.912, 9.176, 9.373], [8.342, 6.946, 12.632], [5.934, 4.643, 6.152], [2.359, 10.478, 6.089], [3.961, 5.355, 7.923], [3.424, 9.337, 5.667], [2.252, 0.192, 7.721], [2.692, 1.472, 5.494], [4.458, 0.77, 8.929], [8.807, 7.499, 6.814], [10.143, 7.243, 7.677], [4.354, 6.725, 5.74], [10.06, 6.945, 10.45], [8.028, 2.896, 10.149], [8.002, 5.316, 10.81], [9.003, 0.622, 8.397], [7.481, 0.161, 7.967], [3.242, 5.248, 12.16], [3.983, 4.982, 23.097], [5.133, 3.231, 23.522], [7.949, 8.354, 19.346], [3.64, 3.776, 13.374], [2.605, 5.02, 19.27], [0.333, 0.015, 18.134], [10.382, 3.24, 23.526], [1.429, 10.148, 19.802], [4.511, 8.477, 19.118], [6.763, 6.616, 19.877], [2.69, 3.238, 23.473], [6.811, 1.332, 17.948], [5.453, 4.982, 21.708], [4.173, 4.945, 15.134], [4.344, 1.66, 18.642], [5.452, 8.484, 21.706], [10.379, 10.24, 23.521], [3.11, 9.646, 12.836], [7.937, 10.238, 23.472], [7.979, 8.488, 21.514], [5.454, 1.485, 21.703], [3.238, 10.112, 17.647], [2.688, 10.235, 23.469], [9.24, 6.871, 18.796], [1.14, 1.473, 16.831], [2.732, 1.49, 21.514], [7.35, 9.152, 15.038], [2.73, 8.489, 21.509], [1.34, 3.54, 19.734], [5.13, 10.234, 23.519], [5.127, 6.732, 23.521], [2.585, 3.761, 17.379], [2.527, 5.458, 16.026], [1.318, 10.24, 21.996], [5.258, 10.336, 18.322], [7.981, 4.986, 21.516], [10.378, 6.737, 23.522], [5.27, 10.215, 16.283], [7.936, 6.741, 23.472], [3.492, 6.495, 17.675], [6.571, 3.234, 21.996], [8.087, 1.288, 19.432], [1.321, 3.241, 21.998], [7.656, 3.078, 14.776], [6.355, 5.059, 17.338], [7.982, 1.49, 21.515], [6.688, 10.153, 19.879], [7.94, 3.238, 23.473], [5.437, 6.615, 18.328], [3.98, 8.483, 23.094], [9.231, 8.487, 23.1], [5.636, 3.166, 18.313], [6.567, 6.734, 21.997], [9.234, 4.987, 23.1], [2.686, 6.739, 23.465], [3.986, 1.484, 23.097], [1.762, 6.762, 19.873], [6.168, 4.315, 15.323], [6.569, 10.236, 21.996], [0.202, 8.489, 21.71], [4.591, 4.724, 19.228], [9.834, 1.807, 18.658], [1.66, 4.743, 14.263], [7.117, 3.214, 19.764], [9.234, 1.489, 23.101], [2.515, 8.536, 19.248], [0.204, 1.493, 21.71], [2.732, 4.984, 21.512], [1.316, 6.738, 21.993], [1.185, 8.631, 17.644], [4.666, 9.296, 14.152], [0.202, 4.988, 21.708], [9.641, 9.745, 16.562], [5.129, 2.844, 16.4], [3.38, 9.036, 15.963], [9.23, 4.486, 17.954], [10.421, 2.869, 14.131], [6.542, 5.798, 12.621], [3.275, 1.932, 16.769], [5.629, 4.066, 13.264], [6.671, 8.241, 17.826], [1.087, 1.325, 14.639], [1.998, 9.857, 14.831], [2.836, 2.234, 14.768], [8.091, 5.012, 19.543], [8.398, 7.152, 14.588], [4.215, 10.025, 11.274], [0.493, 3.282, 17.959], [0.551, 8.198, 15.774], [2.316, 7.346, 15.432], [9.157, 9.957, 19.198]]}, "structure_after_r2SCAN": {"cell_angstrom": [10.5, 10.5, 29.0], "elements": "O O O O O Si Si Si Si O Si Si O O O O O O O O Si Si O O Si Si O O O O Si O O Si Si O O Si O O Si Si Si Si O Si O O O O O O Si Si O O O Si O O O O O Si O O O O O Si O O Hf O Hf Hf Hf Hf O O O O O O O O O O O Hf O O O O O O O O O O O O O O Hf Hf Hf O O O O O Hf Hf Hf O O O O O Hf Hf Hf Hf Hf Hf O Hf O Hf Hf O O O O O Hf Hf O O Hf O O O O O Sc O O Sc Sc O O Sc O O Mg Mg O Sc Sc O O", "tags": "0110100111100100111001010110001111000011111110111000011100000000001110012211112111212112212221211212122112122121212112121221222211221111212221121111111111111111111", "positions_angstrom": [[1.5, 6.109, 8.809], [8.376, 1.718, 12.367], [9.952, 8.56, 14.243], [9.453, 1.032, 5.482], [1.189, 5.361, 17.518], [4.208, 8.184, 6.487], [9.647, 2.476, 6.277], [10.107, 5.802, 17.522], [9.346, 6.093, 11.629], [2.717, 7.84, 12.339], [8.386, 4.299, 9.52], [3.072, 6.487, 8.675], [7.533, 4.379, 8.178], [9.883, 6.559, 16.094], [8.498, 3.562, 5.863], [2.8, 2.696, 7.801], [2.141, 1.529, 10.051], [1.6, 3.244, 12.084], [5.27, 7.083, 12.153], [9.347, 2.106, 7.84], [7.524, 4.675, 6.592], [0.745, 4.002, 13.272], [7.769, 8.031, 7.921], [6.987, 6.011, 14.606], [6.704, 9.218, 7.95], [10.466, 6.32, 8.979], [10.281, 5.063, 12.484], [3.265, 4.152, 5.717], [8.193, 6.123, 6.207], [9.105, 8.671, 5.681], [2.383, 1.883, 11.605], [9.227, 0.693, 14.538], [9.044, 0.552, 10.017], [9.146, 9.683, 15.063], [9.963, 10.041, 5.993], [0.976, 9.902, 5.474], [5.645, 8.907, 6.765], [2.952, 1.328, 8.666], [6.473, 0.875, 10.733], [1.867, 0.645, 12.565], [6.194, 9.958, 14.808], [3.759, 6.73, 11.718], [7.959, 1.459, 10.848], [8.046, 1.683, 13.941], [3.902, 2.238, 11.978], [2.338, 2.895, 6.244], [6.642, 0.826, 14.11], [3.667, 6.762, 10.117], [9.841, 4.811, 9.019], [3.351, 7.867, 7.84], [0.69, 3.065, 6.112], [9.98, 10.101, 7.615], [4.397, 5.188, 6.355], [5.274, 10.476, 10.107], [5.926, 9.183, 9.374], [8.447, 6.908, 12.648], [5.934, 4.643, 6.152], [2.359, 10.478, 6.089], [3.961, 5.355, 7.923], [3.424, 9.337, 5.667], [2.252, 0.192, 7.721], [2.692, 1.472, 5.494], [4.458, 0.77, 8.929], [8.807, 7.499, 6.814], [10.143, 7.243, 7.677], [4.354, 6.725, 5.74], [10.101, 6.923, 10.454], [8.074, 2.879, 10.124], [8.09, 5.277, 10.835], [9.003, 0.622, 8.397], [7.481, 0.161, 7.967], [3.412, 5.248, 12.194], [4.331, 4.752, 23.055], [5.481, 3.001, 23.48], [8.246, 8.171, 19.305], [3.822, 3.73, 13.344], [2.937, 4.805, 19.254], [0.656, -0.147, 18.102], [10.731, 3.01, 23.484], [1.733, 9.916, 19.764], [4.815, 8.335, 19.068], [7.064, 6.418, 19.83], [3.039, 3.008, 23.431], [7.1, 1.15, 17.91], [5.802, 4.752, 21.666], [4.384, 4.803, 15.134], [4.638, 1.551, 18.588], [5.8, 8.254, 21.663], [10.728, 10.009, 23.479], [3.237, 9.608, 12.862], [8.286, 10.008, 23.429], [8.328, 8.257, 21.472], [5.802, 1.255, 21.661], [3.505, 9.975, 17.631], [3.036, 10.005, 23.426], [9.55, 6.7, 18.768], [1.435, 1.364, 16.806], [3.08, 1.26, 21.471], [7.597, 9.088, 14.972], [3.078, 8.259, 21.467], [1.645, 3.341, 19.695], [5.478, 10.004, 23.476], [5.476, 6.502, 23.478], [2.866, 3.648, 17.364], [2.76, 5.376, 16.029], [1.666, 10.01, 21.953], [5.524, 10.213, 18.309], [8.329, 4.756, 21.474], [10.727, 6.506, 23.48], [5.547, 10.052, 16.284], [8.284, 6.51, 23.429], [3.754, 6.366, 17.689], [6.92, 3.004, 21.954], [8.398, 1.088, 19.388], [1.67, 3.01, 21.955], [7.91, 3.037, 14.749], [6.651, 4.909, 17.282], [8.331, 1.26, 21.473], [7.004, 9.95, 19.826], [8.288, 3.008, 23.431], [5.74, 6.461, 18.282], [4.329, 8.253, 23.052], [9.579, 8.257, 23.057], [5.977, 3.008, 18.249], [6.916, 6.504, 21.955], [9.582, 4.756, 23.058], [3.035, 6.509, 23.422], [4.334, 1.254, 23.055], [2.071, 6.54, 19.834], [6.386, 4.234, 15.277], [6.917, 10.005, 21.954], [0.55, 8.259, 21.667], [4.922, 4.547, 19.174], [10.136, 1.639, 18.643], [1.826, 4.718, 14.285], [7.443, 3.013, 19.72], [9.583, 1.259, 23.058], [2.813, 8.304, 19.186], [0.552, 1.263, 21.668], [3.08, 4.754, 21.469], [1.665, 6.508, 21.951], [1.454, 8.476, 17.582], [4.876, 9.292, 14.102], [0.55, 4.758, 21.665], [9.96, 9.693, 16.456], [5.417, 2.708, 16.341], [3.639, 8.947, 15.94], [9.486, 4.328, 17.88], [10.623, 2.819, 14.142], [6.627, 5.826, 12.619], [3.554, 1.856, 16.73], [5.819, 4.029, 13.218], [7.0, 8.018, 17.766], [1.296, 1.275, 14.654], [2.215, 9.784, 14.829], [3.055, 2.183, 14.734], [8.401, 4.825, 19.506], [8.583, 7.062, 14.604], [4.27, 10.029, 11.273], [0.765, 3.132, 17.92], [0.811, 8.105, 15.691], [2.608, 7.263, 15.418], [9.466, 9.758, 19.096]]}, "run_times": ["melt and quench of 2 cells with the learned potential PET-MAD, 64 runs (163 atoms): 2,967 to 6,470 s each on 4 vCPUs (AMD EPYC, Intel Xeon).", "r²SCAN relaxation, 128 runs (163 atoms): 99 to 826 s each on 16 vCPUs (AMD EPYC, Intel Xeon).", "HSE06 single point, 4 runs (163 atoms): 669 to 952 s each on 16 vCPUs (Intel Xeon)."]}